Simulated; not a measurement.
{"formula": "Zn2TeS", "space_group": "Cm", "property": "Raman spectrum", "method": {"name": "harmonic modes at Γ, from force constants, Born charges and Raman tensors by perturbation theory in r²SCAN, with Placzek's formula for a powder's areas at 532 nm and 300 K, off resonance", "program": "The DFT code, with our own scripts for the modes, their symmetries and their areas", "known_error": "In our tests on 40 insulators, half of 110 measured Raman lines were met within 1.4%, and nine in ten within 7%; the line of largest area was the one that is measured strongest in 8 of 10 crystals (whose spectra we took from memory), and no efficiency was set against a measured one."}, "notes": ["Strongest means of largest area. Widths aren't calculated, and a narrow line may stand taller.", "Only a few kinds of bond are examined in naming a mode's motion, so it may also stretch others.", "Stability away from Γ wasn't calculated.", "The values leave out spin–orbit coupling.", "The remaining notes are on the crystal's structure and ground state.", "The gap in r²SCAN is typically 20 to 30% too narrow, by our tests."], "caution": "Some of these results are doubtful; see the notes after them.", "structure": {"cell": {"a": 13.464, "b": 4.078, "c": 7.037, "beta": 100.39}, "sites": [["Zn", "2a", 0, 0, 0], ["Zn", "2a", 0.2278, 0, 0.748], ["Zn", "2a", 0.4718, 0, 0.4433], ["Zn", "2a", 0.7437, 0, 0.2031], ["Te", "2a", 0.4256, 0, 0.7915], ["Te", "2a", 0.6692, 0, 0.5256], ["S", "2a", 0.1784, 0, 0.0482], ["S", "2a", 0.921, 0, 0.275]], "relaxed_in": "r²SCAN", "starting_structure": "a calculated one from the Alexandria database"}, "values": {"lines_allowed_by_symmetry": 21, "strongest_line_cm-1": 160, "strongest_line_percent_of_area": 26, "strongest_line_efficiency_1e-9_per_cm_per_sr": 210, "total_efficiency_1e-9_per_cm_per_sr": 800, "lines": [{"frequency_cm-1": 49, "symmetry": "A″", "area_percent_of_strongest": null, "kinetic_energy_and_motion": "Te 56%, Zn 41%"}, {"frequency_cm-1": 55, "symmetry": "A′", "area_percent_of_strongest": 13, "kinetic_energy_and_motion": "Zn 49%, Te 43%"}, {"frequency_cm-1": 69, "symmetry": "A″", "area_percent_of_strongest": 6, "kinetic_energy_and_motion": "Zn 68%, Te 20%"}, {"frequency_cm-1": 76, "symmetry": "A″", "area_percent_of_strongest": "<1", "kinetic_energy_and_motion": "Zn 81%, S 16%"}, {"frequency_cm-1": 87, "symmetry": "A′", "area_percent_of_strongest": 28, "kinetic_energy_and_motion": "Zn 57%, Te 39%"}, {"frequency_cm-1": 92, "symmetry": "A′", "area_percent_of_strongest": 11, "kinetic_energy_and_motion": "Zn 74%"}, {"frequency_cm-1": 151, "symmetry": "A′", "area_percent_of_strongest": 14, "kinetic_energy_and_motion": "Zn 54%, Te 41%"}, {"frequency_cm-1": 160, "symmetry": "A′", "area_percent_of_strongest": 100, "kinetic_energy_and_motion": "Zn 69%, Te 23%"}, {"frequency_cm-1": 170, "symmetry": "A′", "area_percent_of_strongest": 7, "kinetic_energy_and_motion": "Zn 78%, Te 20%"}, {"frequency_cm-1": 176, "symmetry": "A′", "area_percent_of_strongest": 50, "kinetic_energy_and_motion": "Zn 67%, Te 32%"}, {"frequency_cm-1": 182, "symmetry": "A′", "area_percent_of_strongest": 21, "kinetic_energy_and_motion": "Zn 59%, Te 40%"}, {"frequency_cm-1": 185, "symmetry": "A″", "area_percent_of_strongest": 6, "kinetic_energy_and_motion": "Zn 62%, Te 38%"}, {"frequency_cm-1": 187, "symmetry": "A″", "area_percent_of_strongest": 13, "kinetic_energy_and_motion": "Zn 63%, Te 37%"}, {"frequency_cm-1": 187, "symmetry": "A′", "area_percent_of_strongest": 36, "kinetic_energy_and_motion": "Zn 64%, Te 35%"}, {"frequency_cm-1": 195, "symmetry": "A′", "area_percent_of_strongest": 13, "kinetic_energy_and_motion": "Zn 79%, Te 20%"}, {"frequency_cm-1": 245, "symmetry": "A″", "area_percent_of_strongest": 10, "kinetic_energy_and_motion": "S 77%, Zn 22%; stretches Zn–S"}, {"frequency_cm-1": 256, "symmetry": "A″", "area_percent_of_strongest": 5, "kinetic_energy_and_motion": "S 82%, Zn 18%; stretches Zn–S"}, {"frequency_cm-1": 266, "symmetry": "A′", "area_percent_of_strongest": 9, "kinetic_energy_and_motion": "S 82%, Zn 17%; stretches Zn–S"}, {"frequency_cm-1": 284, "symmetry": "A′", "area_percent_of_strongest": 13, "kinetic_energy_and_motion": "S 79%, Zn 19%; stretches Zn–S"}, {"frequency_cm-1": 288, "symmetry": "A′", "area_percent_of_strongest": 13, "kinetic_energy_and_motion": "S 84%, Zn 15%; stretches Zn–S"}, {"frequency_cm-1": 305, "symmetry": "A′", "area_percent_of_strongest": 16, "kinetic_energy_and_motion": "S 89%; stretches Zn–S"}], "optical_modes_by_where_symmetry_allows_them": {"Raman and infrared": "14A′ + 7A″"}, "mean_electronic_permittivity": 6.77}, "ground_state": {"method": "r²SCAN", "program": "dft", "energy_above_hull_meV_per_atom": 50, "magnetic_order": "none"}, "notes_on_the_results": {"notes": ["Its lines under 50 cm⁻¹ aren't counted among the strongest, in the shares or in the efficiencies. They lie close to the laser's own line, and their areas go nearly as the inverse square of an unsure frequency. As calculated, and in percent of the strongest line above 50 cm⁻¹, the area is 5 at 49 cm⁻¹.", "In the vibration at 160 cm⁻¹, with the largest move of an atom taken as 0.1 Å, the first-order changes of length include +0.01 to +0.04 Å for Zn–S (2.33 to 2.40 Å long, and changing most at 2.40) and −0.10 to +0.03 Å for Zn–Te (2.60 to 2.64 Å long, and changing most at 2.62).", "For the three strongest lines above 50 cm⁻¹, the sites with at least 15% of the kinetic energy are: Zn2 (36%), Te1 (19%) and Zn3 (17%) in the A′ line at 160 cm⁻¹; Te2 (28%), Zn4 (27%), Zn1 (20%) and Zn3 (17%) in the A′ line at 176 cm⁻¹; Zn2 (41%) and Te1 (27%) in the A′ line at 187 cm⁻¹. An element's sites are numbered in the structure's order.", "With a least direct gap of only 1.62 eV in r²SCAN, the Raman strengths are rough, and in our test a gap of 1.2 eV gave ZnO the wrong strongest line. They grow fast as a gap narrows, so any error in the gap shows in them, and a laser of 2.33 eV that is near the real gap, or above it, gives other strengths, by resonance.", "Polar modes are given at their transverse frequencies, with only the Raman area that is scattered within about 15 cm⁻¹ of those. Their longitudinal and oblique waves scatter at other frequencies, up to 321 cm⁻¹, and are left out of the lines, the total and the shares."]}, "run_times": {"this_property": ["r²SCAN DFPT Γ-point phonons, permittivity and Born charges with their ground state (8 atoms, 80 k-points, 640-point k-mesh for the density and further k-points of its own for the field's response): 95 s on 16 vCPUs (AMD EPYC).", "r²SCAN DFPT Raman tensors and χ⁽²⁾ with their ground state (8 atoms, 144 k-points, 1,352-point k-mesh for the density and further k-points of its own for the field's response): 8.2 min on 16 vCPUs (AMD EPYC).", "Together these used 2.6 vCPU-hours."]}}